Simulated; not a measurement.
{"formula": "KNpSnCl6", "space_group": "P-31c", "property": "effective masses", "method": {"name": "r²SCAN+rVV10 without spin–orbit coupling or phonons, as the bare bands' conductivity masses, averaged over each edge's carriers at 300 K", "program": "The DFT code and BoltzTraP2 26.3.1"}, "notes": ["A carrier's mass is the harmonic mean over directions.", "The distance to the next band is the least at one k-point, among the states within 0.1 eV of the edge.", "The masses are averaged over magnetic domains.", "A density-of-states mass is that of one band with both spins which would hold as many carriers.", "The moments are held in their order, which a real crystal may have lost at 300 K. Another order, even of nearly the same energy, can halve or double a heavy mass.", "Values are capped at 50 mₑ. A heavier mass is only rough, and the interpolation's noise can make it far too light.", "In reality an actinide's 5f bands are much changed by spin–orbit coupling and by correlation, which are left out, so the figures for any edge that is made of them are only a rough guide.", "Coordinates of k are in the reciprocal axes of the conventional cell.", "The remaining notes are on the crystal's structure and ground state.", "A partly filled 5f shell has several states in r²SCAN, and a calculation can end in one that is up to 0.1 eV per atom above the lowest, with another gap and another ranking of the magnetic orders.", "The ground state's moments on neptunium are the spins alone, without the orbital moments that spin–orbit coupling brings. The real moments on neptunium, and their order, may be quite different, or they may vanish.", "r²SCAN puts the filled 5f levels of neptunium too high and the empty ones too low, so the real gap may be much wider than r²SCAN's, as it was by 1.5 to 2 eV in our tests of three dioxides.", "With spin–orbit coupling a gap in r²SCAN+rVV10 is usually too narrow, so it needn't be nearer the real one than the gap without.", "r²SCAN+rVV10 can choose the wrong magnetic order, or give one to a crystal that really has none."], "caution": "Some of these results are doubtful; see the notes after them.", "values": {"electron_mass_mₑ": "over 50", "electron_masses_by_direction_mₑ": {"in the ab plane": "over 50", "along c": "over 50"}, "electron_density_of_states_mass_mₑ": 18, "effective_density_of_conduction_states_at_300_K_per_cm3": 1.9e+21, "conduction_bottom_at": "near k = (0.47, −0.23, 0.17)", "distance_to_the_next_conduction_band_of_its_spin_eV": 0.0, "distance_to_the_conduction_bottom_of_the_other_spin_eV": 0.72, "hole_mass_mₑ": "over 50", "hole_masses_by_direction_mₑ": {"in the ab plane": "over 50", "along c": "over 50"}, "hole_density_of_states_mass_mₑ": 15, "effective_density_of_valence_states_at_300_K_per_cm3": 1.4e+21, "valence_top_at": "near k = (0.47, −0.23, 0.17)", "distance_to_the_next_valence_band_of_its_spin_eV": 0.0, "distance_to_the_valence_top_of_the_other_spin_eV": 1.57}, "structure": {"cell": {"a": 7.331, "c": 12.502}, "sites": [["K", "2b", 0, 0, 0], ["Np", "2c", "1/3", "2/3", 0.25], ["Sn", "2d", "2/3", "1/3", 0.25], ["Cl", "12i", 0.0089, 0.3658, 0.1293]], "relaxed_in": "r²SCAN+rVV10", "starting_structure": "a calculated one from the Alexandria database"}, "ground_state": {"method": "r²SCAN+rVV10", "program": "dft", "energy_above_hull_meV_per_atom": 84, "magnetic_order": "ferromagnetic", "kind_of_order_is_decided_in_this_method": false}, "notes_on_the_results": {"notes": ["Electrons, whose edge lies at a point near k = (0.47, −0.23, 0.17): 310 mₑ in the ab plane and 230 along c, with a harmonic mean of 280. Their density-of-states mass, that of one band with both spins which would hold as many carriers as all their valleys do, is 18.1 mₑ. At the edge's own wavevector, the next band of its spin lies 0.02 eV higher. Among the states within 0.1 eV of the edge, that vertical distance falls to zero. The other spin's edge lies about 0.72 eV higher.", "Holes, whose edge lies at a point near k = (0.47, −0.23, 0.17): 64 mₑ in the ab plane and 240 along c, with a harmonic mean of 85. Their density-of-states mass, that of one band with both spins which would hold as many carriers as all their valleys do, is 14.9 mₑ. At the edge's own wavevector, the next band of its spin lies 0.02 eV lower. Among the states within 0.1 eV of the edge, that vertical distance falls to zero. The other spin's edge lies about 1.57 eV lower.", "HSE06 puts the conduction bottom at M, so the electrons' masses may differ from these.", "HSE06 puts the valence top at M, so the holes' masses may differ from these.", "The gap of these bands, 1.87 eV, is well under HSE06's, 3.76, so their edges may be other states than the real ones, or have other shapes.", "The interpolation failed our checks on a uniform k-mesh of 108 points, so these masses are from one of 256, with any finer points near the band edges.", "The remaining notes are on the crystal's structure and ground state.", "The magnetic order is undecided, since the lowest states are too close to rank with confidence.", "A distortion to a lower symmetry strains the crystal by up to 0.7% and shifts atoms by up to 0.04 Å, which is averaged out in the structure that is given."], "on_the_method": {"known_error": "We have no test on magnets or on bands as narrow as its electrons' and holes', whose masses depend strongly on the functional, and whose real carriers often hop as small polarons."}}, "run_times": {"this_property": ["r²SCAN+rVV10 single point with band energies, 10 runs (18 atoms, 60 k-points, spin-polarised): from 66 s (bands at 2 k-points) to 5.7 min (bands at 320 k-points) on 16 vCPUs (Intel Xeon), summing to 26 min.", "BoltzTraP2, band interpolation and Boltzmann transport, 2 runs (18 atoms, 14 bands): 3 s (34 irreducible k-points) and 3 s (78 irreducible k-points) on 4 vCPUs (AMD EPYC).", "Together these used 6.9 vCPU-hours."]}}